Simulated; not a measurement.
{"formula": "In2Ti2O7", "space_group": "C2/m", "property": "shifts of the vibrations at Γ with pressure", "method": {"name": "harmonic modes at Γ, from force constants by perturbation theory in r²SCAN, in cells with 2% less and more volume, with the shape and atoms relaxed", "program": "The DFT code, with our own scripts for the modes and their slopes", "known_error": "In our tests on 14 insulators without moments, half of 62 measured slopes, all under 10 cm⁻¹ per GPa, were met within 0.4, and nine in ten within 1.1."}, "notes": ["A Grüneisen parameter is −d ln ν/d ln V, and a slope is that times the frequency over the bulk modulus, both at zero pressure and 0 K.", "In our tests, two codes' Grüneisen parameters differed by up to 0.15 for lines above 170 cm⁻¹, and mostly by up to 0.4 for those from 90 to 150, and none under 90 was compared. For a line near 90 cm⁻¹ that pressure softens fast, they were −5.9 and −4.4.", "Polar modes are taken at their transverse frequencies.", "The cell's angles change too, so the axes' changes needn't add up to the volume's.", "The remaining notes are on the crystal's structure and ground state.", "In a wide-gap oxide of Ti, V, Nb, Ta, Mo or W, the gap in r²SCAN is typically 0 to 15% below the measured edge of absorption, by our tests."], "structure": {"cell": {"a": 6.493, "b": 9.064, "c": 5.208, "beta": 100.72}, "sites": [["In", "4g", 0, 0.3117, 0], ["Ti", "4i", 0.2501, 0, 0.3994], ["O", "2c", 0, 0, 0.5], ["O", "4i", 0.429, 0, 0.7271], ["O", "8j", 0.2322, 0.1699, 0.2062]], "relaxed_in": "r²SCAN", "starting_structure": "a calculated one, made by putting other elements into a structure from the Materials Project or the Crystallography Open Database and relaxing it with the learned potential PET-OMat"}, "values": {"highest_mode_slope_cm-1_per_GPa": 6.2, "highest_mode_gruneisen_parameter": 0.97, "least_gruneisen_parameter_of_modes_from_50_cm-1": -3.4, "modes": [{"frequency_cm-1": 108, "symmetry": "Bg", "allowed_in": "Raman", "gruneisen_parameter": -3.4, "slope_cm-1_per_GPa": -2.6, "kinetic_energy_and_motion": "O 72%, Ti 24%; turns Ti₂O₇ groups"}, {"frequency_cm-1": 126, "symmetry": "Bg", "allowed_in": "Raman", "gruneisen_parameter": 0.5, "slope_cm-1_per_GPa": 0.4, "kinetic_energy_and_motion": "In 94%"}, {"frequency_cm-1": 140, "symmetry": "Au", "allowed_in": "infrared", "gruneisen_parameter": -0.9, "slope_cm-1_per_GPa": -0.9, "kinetic_energy_and_motion": "O 87%; bends Ti₂O₇ groups"}, {"frequency_cm-1": 145, "symmetry": "Bu", "allowed_in": "infrared", "gruneisen_parameter": -3.3, "slope_cm-1_per_GPa": -3.5, "kinetic_energy_and_motion": "O 90%; bends Ti₂O₇ groups"}, {"frequency_cm-1": 157, "symmetry": "Ag", "allowed_in": "Raman", "gruneisen_parameter": 0.4, "slope_cm-1_per_GPa": 0.5, "kinetic_energy_and_motion": "In 77%"}, {"frequency_cm-1": 163, "symmetry": "Bu", "allowed_in": "infrared", "gruneisen_parameter": 0.7, "slope_cm-1_per_GPa": 0.8, "kinetic_energy_and_motion": "Ti 60%, In 29%"}, {"frequency_cm-1": 181, "symmetry": "Bg", "allowed_in": "Raman", "gruneisen_parameter": 0.72, "slope_cm-1_per_GPa": 0.9, "kinetic_energy_and_motion": "In 82%"}, {"frequency_cm-1": 189, "symmetry": "Au", "allowed_in": "infrared", "gruneisen_parameter": -1.74, "slope_cm-1_per_GPa": -2.4, "kinetic_energy_and_motion": "O 85%; bends Ti₂O₇ groups"}, {"frequency_cm-1": 245, "symmetry": "Bu", "allowed_in": "infrared", "gruneisen_parameter": 0.65, "slope_cm-1_per_GPa": 1.1, "kinetic_energy_and_motion": "O 68%, In 31%"}, {"frequency_cm-1": 258, "symmetry": "Bu", "allowed_in": "infrared", "gruneisen_parameter": -0.02, "slope_cm-1_per_GPa": 0.0, "kinetic_energy_and_motion": "O 83%; bends Ti₂O₇ groups"}, {"frequency_cm-1": 267, "symmetry": "Ag", "allowed_in": "Raman", "gruneisen_parameter": 1.17, "slope_cm-1_per_GPa": 2.3, "kinetic_energy_and_motion": "O 76%, In 17%"}, {"frequency_cm-1": 300, "symmetry": "Au", "allowed_in": "infrared", "gruneisen_parameter": 1.38, "slope_cm-1_per_GPa": 3.0, "kinetic_energy_and_motion": "O 44%, Ti 34%, In 22%; stretches In–O"}, {"frequency_cm-1": 306, "symmetry": "Bg", "allowed_in": "Raman", "gruneisen_parameter": 2.28, "slope_cm-1_per_GPa": 5.0, "kinetic_energy_and_motion": "O 99%; bends Ti₂O₇ groups"}, {"frequency_cm-1": 322, "symmetry": "Ag", "allowed_in": "Raman", "gruneisen_parameter": 0.28, "slope_cm-1_per_GPa": 0.7, "kinetic_energy_and_motion": "O 84%, Ti 16%; bends Ti₂O₇ groups"}, {"frequency_cm-1": 330, "symmetry": "Bu", "allowed_in": "infrared", "gruneisen_parameter": 0.7, "slope_cm-1_per_GPa": 1.7, "kinetic_energy_and_motion": "O 58%, Ti 24%, In 18%; bends Ti₂O₇ groups"}, {"frequency_cm-1": 338, "symmetry": "Ag", "allowed_in": "Raman", "gruneisen_parameter": 0.43, "slope_cm-1_per_GPa": 1.1, "kinetic_energy_and_motion": "Ti 54%, O 45%"}, {"frequency_cm-1": 362, "symmetry": "Au", "allowed_in": "infrared", "gruneisen_parameter": 1.45, "slope_cm-1_per_GPa": 3.8, "kinetic_energy_and_motion": "O 97%; bends Ti₂O₇ groups"}, {"frequency_cm-1": 368, "symmetry": "Bg", "allowed_in": "Raman", "gruneisen_parameter": 1.41, "slope_cm-1_per_GPa": 3.7, "kinetic_energy_and_motion": "Ti 49%, O 35%, In 17%"}, {"frequency_cm-1": 387, "symmetry": "Ag", "allowed_in": "Raman", "gruneisen_parameter": 1.55, "slope_cm-1_per_GPa": 4.3, "kinetic_energy_and_motion": "O 63%, Ti 32%; bends Ti₂O₇ groups"}, {"frequency_cm-1": 421, "symmetry": "Bu", "allowed_in": "infrared", "gruneisen_parameter": 1.3, "slope_cm-1_per_GPa": 4.0, "kinetic_energy_and_motion": "O 89%; bends Ti₂O₇ groups"}, {"frequency_cm-1": 458, "symmetry": "Bg", "allowed_in": "Raman", "gruneisen_parameter": 1.61, "slope_cm-1_per_GPa": 5.3, "kinetic_energy_and_motion": "O 97%; stretches In–O"}, {"frequency_cm-1": 491, "symmetry": "Ag", "allowed_in": "Raman", "gruneisen_parameter": 0.63, "slope_cm-1_per_GPa": 2.2, "kinetic_energy_and_motion": "Ti 59%, O 41%; stretches Ti–O"}, {"frequency_cm-1": 512, "symmetry": "Au", "allowed_in": "infrared", "gruneisen_parameter": 1.2, "slope_cm-1_per_GPa": 4.4, "kinetic_energy_and_motion": "O 82%, Ti 18%; bends Ti₂O₇ groups"}, {"frequency_cm-1": 572, "symmetry": "Bu", "allowed_in": "infrared", "gruneisen_parameter": 1.99, "slope_cm-1_per_GPa": 8.2, "kinetic_energy_and_motion": "O 80%, Ti 19%; stretches Ti–O"}, {"frequency_cm-1": 629, "symmetry": "Bu", "allowed_in": "infrared", "gruneisen_parameter": 1.64, "slope_cm-1_per_GPa": 7.4, "kinetic_energy_and_motion": "O 73%, Ti 26%; stretches Ti–O"}, {"frequency_cm-1": 643, "symmetry": "Au", "allowed_in": "infrared", "gruneisen_parameter": 1.37, "slope_cm-1_per_GPa": 6.4, "kinetic_energy_and_motion": "O 80%, Ti 20%; stretches Ti–O antisymmetrically"}, {"frequency_cm-1": 682, "symmetry": "Ag", "allowed_in": "Raman", "gruneisen_parameter": 1.65, "slope_cm-1_per_GPa": 8.1, "kinetic_energy_and_motion": "O 82%, Ti 18%; stretches Ti–O antisymmetrically"}, {"frequency_cm-1": 746, "symmetry": "Bg", "allowed_in": "Raman", "gruneisen_parameter": 1.21, "slope_cm-1_per_GPa": 6.5, "kinetic_energy_and_motion": "O 80%, Ti 20%; stretches Ti–O antisymmetrically"}, {"frequency_cm-1": 802, "symmetry": "Ag", "allowed_in": "Raman", "gruneisen_parameter": 0.92, "slope_cm-1_per_GPa": 5.4, "kinetic_energy_and_motion": "O 95%; stretches Ti–O"}, {"frequency_cm-1": 881, "symmetry": "Bu", "allowed_in": "infrared", "gruneisen_parameter": 0.97, "slope_cm-1_per_GPa": 6.2, "kinetic_energy_and_motion": "O 96%; stretches Ti–O antisymmetrically"}], "bulk_modulus_GPa": 138, "percent_change_of_axes_for_1_percent_of_volume": {"a": 0.15, "b": 0.55, "c": 0.34}}, "ground_state": {"method": "r²SCAN", "program": "dft", "energy_above_hull_meV_per_atom": 33, "magnetic_order": "none"}, "notes_on_the_results": {"notes": ["A separate calculation of its harmonic spectrum, by frozen waves, found no imaginary mode at its own wavevectors."]}, "run_times": {"this_property": ["r²SCAN relaxation in a fixed cell, 9 runs (11 atoms, 240 k-points): from 7 s (3 steps) to 15 s (5 steps) on 16 vCPUs (AMD EPYC), summing to 1.7 min.", "r²SCAN DFPT Γ-point phonons with their ground state, 3 runs (11 atoms, 64 k-points): 14 to 21 s each on 16 vCPUs (Intel Xeon), summing to 53 s.", "Together these used 41 vCPU-minutes."]}}